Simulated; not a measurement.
{"formula": "Ca2Ir4CuGe3", "space_group": "P-4m2", "property": "optical response and colour of a metal", "method": {"name": "r²SCAN", "program": "dft", "known_error": "In our tests on 21 metals, its reflectance near 633 nm missed the measured one by 4 percentage points in the median, but by 19 to 28 in copper, TiN and AuAl₂, and in an earlier test by 38 in VN."}, "notes": ["The spectrum is that of independent particles, without local fields or spin–orbit coupling. The free electrons' damping isn't calculated, but taken as 0.1 eV. The transitions between bands are smeared by 0.1 eV, and their lifetimes, which would smooth peaks and dips, are left out.", "A reflectance is a flat surface's at normal incidence, and the colour is that of its mirror reflection in daylight. They and ε are means over polarisations. The film is free-standing and has that mean ε, and the sunlight is AM1.5G. The sphere is far smaller than the wavelength, and a value for a range is a mean over photon energy.", "The lowest plasmon is taken as the first energy at which ε₁ rises through zero with an ε₂ under 2, or under 5 if that zero is sharp. The strongest peak of energy loss can lie far higher. Over 8 eV ε₁ often grazes zero, so the plasmon can be many eV wide, and another zero could have counted. Its energy hasn't been tested against measurement."], "values": {"unscreened_plasma_energy_of_free_electrons_eV": 3.23, "least_unscreened_plasma_energy_over_polarisations_eV": 2.34, "polarisation_of_plasmon_and_onset": "across c", "lowest_plasmon_eV": 15.7, "interband_onset_eV": null, "reflectance_percent": {"450 nm": 47, "550 nm": 58, "633 nm": 57, "650 nm": 57}, "permittivity_at_633_nm": {"ε1": -1.2, "ε2": 22}, "interband_ε2": {"0.5 eV": 51, "0.75 eV": 52, "1 eV": 29, "1.25 eV": 28, "1.5 eV": 28, "2 eV": 22, "3 eV": 12, "5 eV": 5.8}, "plasmonic_quality_−ε1/ε2_at_633_nm": 0.06, "colour_CIELAB": {"L*": 80, "a*": -4, "b*": 8, "C*": 9}, "sunlight_absorbed_by_an_opaque_piece_percent": 43, "daylight_through_a_10_nm_film_percent": 23, "width_of_hyperbolic_range_eV": 0.0, "absorption_of_a_small_sphere_in_water_um2_per_um3": {"400 to 700 nm": 18, "700 to 1350 nm": 5.0}, "mean_interband_ε2_from_800_to_2500_nm": 37}, "structure": {"cell": {"a": 4.158, "c": 10.184}, "sites": [["Ca", "2g", 0, 0.5, 0.2551], ["Ir", "1a", 0, 0, 0], ["Ir", "1b", 0.5, 0.5, 0], ["Ir", "2g", 0, 0.5, 0.6332], ["Cu", "1c", 0.5, 0.5, 0.5], ["Ge", "1d", 0, 0, 0.5], ["Ge", "2g", 0, 0.5, 0.87]], "relaxed_in": "r²SCAN", "starting_structure": "a calculated one from the Alexandria database"}, "ground_state": {"method": "r²SCAN", "program": "dft", "energy_above_hull_meV_per_atom": 35, "magnetic_order": "none"}, "notes_on_the_results": {"notes": ["The free electrons' plasma energy is 3.23 eV (3.6 across c and 2.3 along c). The plasmon is given for light polarised across c, where the crystal conducts best. That polarisation's ε₁ first rises through zero at 1.00 eV, but with an ε₂ of 26 that is too damped to count as a plasmon. The lowest zero that is sharp, or has little loss, is the plasmon at 15.70 eV.", "Up to 8 eV, the mean ε₂ of the transitions between bands has a local peak of 58 at 0.6 eV. For light polarised across c, the ε₂ of the transitions between bands is already over 1 at 0.3 eV, the lowest energy that is looked at, so no onset is given. A clear window, in which it stays under 1 just above the plasmon, is looked for only where the plasmon lies under 5 eV.", "The absorption of a small sphere of it in water has no strong, clear peak between 0.5 and 5 eV, but rises to 65 μm² per μm³ by 5 eV. The sphere's plasmon needs ε₁ near −3.5 and a small ε₂.", "From 4.30 eV to 5.04 eV, ε₁ is negative for one polarisation and positive for another, and that is the widest of several such stretches. But to count as hyperbolic it has to be larger in size than ε₂ in both, and no such range is 0.05 eV wide. Within that stretch it comes nearest at 4.78 eV, where ε is −0.79 + 5.8i across c and 0.84 + 6.0i along c."]}, "run_times": {"this_property": ["r²SCAN single point with independent-particle optics (10 atoms, 384 k-points, 192-point k-mesh for the optics, 161 bands, k·p interpolation between the k-points): 3.2 min on 4 vCPUs (Intel Xeon)."]}}